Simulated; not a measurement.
{"material": "amorphous Ho₀.₆Hf₀.₄O₁.₇ on GaN", "family": "amorphous insulators on GaN and silicon carbide", "design": {"channel": "GaN", "host": "Ho", "guest": "Hf", "share": 0.4, "nitrogen": 0}, "what": "one periodic stack of amorphous Ho₀.₆Hf₀.₄O₁.₇ and GaN(0001), with two interfaces", "formula": "Ga120Hf16Ho24H18N120O77", "method": "Quenched from the melt with the learned potential PET-MAD, and partly relaxed in r²SCAN (our DFT code) with the channel's inner planes held. The barriers use this stack's line-up, HSE06 edges for the channel, and dielectric-dependent PBE0 edges for the vibrating glass. The channel is two mirrored halves, whose backs are capped with hydrogen and face each other across a gap.", "check_against_measurements": {"summary": "Barriers for holes were compared with 18 photoemission values from three groups, mostly of simple oxides on GaN. A change of insulator within one group's values was 0.63 eV off, against 1.03 eV for predicting no change, but among the metal oxides alone it was hardly better than predicting no change. Barriers for electrons failed the same check (1.6 eV off, no better than no change), and oxynitrides, the interface's own dipole and the other properties are unchecked.", "properties": {"barrier for holes": {"bar": "missed, with an error in a change of 0.63 eV, where 0.5 was allowed and predicting no change gives 1.03", "least_change_taken_as_resolved": "0.65 eV"}}, "failed": {"barrier for electrons": "an error in a change of 1.63 eV, against a bar of 0.50 and 1.60 for predicting no change"}}, "known_limit": "Against 12 measured cases on GaN and SiC, ten of this method's conduction edges were within about 0.8 eV, as often high as low. MgO's was about 3 eV too low, and that of an oxide of Al and Ti 1.5 eV too high. So a change in the barrier for electrons between insulators was no better than predicting none. Where our DFT code holds a lanthanide's 4f shell in the core, it uses pslibrary's PAW files with an added f projector. That projector was set by agreement with VASP, so a repeat in VASP isn't wholly independent.", "caveats": ["The learned potential treated Ho as Y. DFT has Ho with its 4f shell in the core, so the edges leave out any 4f levels.", "By our own rule, a cell is partly crystallised if its cations' strongest Bragg peak is over half a perfect crystal's. Glassy ones have 0.15 to 0.4 of it, and some lie between.", "The hybrid's gaps of these glasses can miss those of real films by about 2 eV either way. Silica's is 9.9 eV against a measured 8.9 (Afanas'ev and Stesmans, 2000), and MgO's barriers on GaN are 2.3 eV for holes and 0.1 for electrons, against a measured 1.2 and 2.8 (Supardan and colleagues, 2019)."], "quench_ps": 13.8, "partly_crystallised": false, "strongest_bragg_peak_of_the_cations": 0.296, "barriers_ev": {"electrons": 2.005, "holes": 0.858}, "r2scan_gap_at_one_k_point_ev": 2.322, "largest_force_left_ev_angstrom": 0.065, "structure_from_learned_potential": {"lattice_angstrom": [[9.567, 5.524, 0.0], [-9.567, 5.524, 0.0], [0.0, 0.0, 45.452]], "sites_fractional": [["Ga", 0.9982, 0.4993, 0.6137], ["Ga", 0.1641, 0.8322, 0.6179], ["Ga", 0.9961, 0.9963, 0.6185], ["Ga", 0.1632, 0.3274, 0.6145], ["Ga", 0.3309, 0.6668, 0.6162], ["Ga", 0.3314, 0.1618, 0.6175], ["Ga", 0.4982, 0.4982, 0.6159], ["Ga", 0.6643, 0.8305, 0.6196], ["Ga", 0.4955, 0.9963, 0.6177], ["Ga", 0.6654, 0.333, 0.6179], ["Ga", 0.8311, 0.6631, 0.6184], ["Ga", 0.8294, 0.1652, 0.6191], ["N", 0.1664, 0.6686, 0.6023], ["N", 0.3315, 0.997, 0.6033], ["N", 0.1637, 0.1604, 0.6031], ["N", 0.3303, 0.4989, 0.6026], ["N", 0.4997, 0.8323, 0.6038], ["N", 0.4979, 0.3299, 0.6031], ["N", 0.6664, 0.6665, 0.6039], ["N", 0.8294, 0.9981, 0.6046], ["N", 0.6627, 0.1638, 0.6039], ["N", 0.8296, 0.4986, 0.6027], ["N", 0.9961, 0.83, 0.6036], ["N", 0.9956, 0.328, 0.6026], ["Ga", 0.1673, 0.6679, 0.5597], ["Ga", 0.3332, 0.9995, 0.5603], ["Ga", 0.1661, 0.1648, 0.56], ["Ga", 0.3333, 0.5003, 0.5597], ["Ga", 0.5009, 0.8338, 0.5605], ["Ga", 0.4999, 0.3324, 0.5602], ["Ga", 0.6673, 0.6674, 0.5606], ["Ga", 0.8327, 0.9998, 0.5611], ["Ga", 0.6664, 0.1663, 0.5607], ["Ga", 0.832, 0.5001, 0.5599], ["Ga", 0.9994, 0.8328, 0.5606], ["Ga", 0.9987, 0.3316, 0.5597], ["N", 0.0, 0.5, 0.5461], ["N", 0.1667, 0.8333, 0.5461], ["N", 0.0, 0.0, 0.5461], ["N", 0.1667, 0.3333, 0.5461], ["N", 0.3333, 0.6667, 0.5461], ["N", 0.3333, 0.1667, 0.5461], ["N", 0.5, 0.5, 0.5461], ["N", 0.6667, 0.8333, 0.5461], ["N", 0.5, 0.0, 0.5461], ["N", 0.6667, 0.3333, 0.5461], ["N", 0.8333, 0.6667, 0.5461], ["N", 0.8333, 0.1667, 0.5461], ["Ga", 0.0, 0.5, 0.503], ["Ga", 0.1667, 0.8333, 0.503], ["Ga", 0.0, 0.0, 0.503], ["Ga", 0.1667, 0.3333, 0.503], ["Ga", 0.3333, 0.6667, 0.503], ["Ga", 0.3333, 0.1667, 0.503], ["Ga", 0.5, 0.5, 0.503], ["Ga", 0.6667, 0.8333, 0.503], ["Ga", 0.5, 0.0, 0.503], ["Ga", 0.6667, 0.3333, 0.503], ["Ga", 0.8333, 0.6667, 0.503], ["Ga", 0.8333, 0.1667, 0.503], ["N", 0.1667, 0.6667, 0.4889], ["N", 0.3333, 1.0, 0.4889], ["N", 0.1667, 0.1667, 0.4889], ["N", 0.3333, 0.5, 0.4889], ["N", 0.5, 0.8333, 0.4889], ["N", 0.5, 0.3333, 0.4889], ["N", 0.6667, 0.6667, 0.4889], ["N", 0.8333, 1.0, 0.4889], ["N", 0.6667, 0.1667, 0.4889], ["N", 0.8333, 0.5, 0.4889], ["N", 0.0, 0.8333, 0.4889], ["N", 1.0, 0.3333, 0.4889], ["Ga", 0.1667, 0.6667, 0.4459], ["Ga", 0.3333, 1.0, 0.4459], ["Ga", 0.1667, 0.1667, 0.4459], ["Ga", 0.3333, 0.5, 0.4459], ["Ga", 0.5, 0.8333, 0.4459], ["Ga", 0.5, 0.3333, 0.4459], ["Ga", 0.6667, 0.6667, 0.4459], ["Ga", 0.8333, 1.0, 0.4459], ["Ga", 0.6667, 0.1667, 0.4459], ["Ga", 0.8333, 0.5, 0.4459], ["Ga", 0.0, 0.8333, 0.4459], ["Ga", 1.0, 0.3333, 0.4459], ["N", 0.0, 0.5, 0.4318], ["N", 0.1667, 0.8333, 0.4318], ["N", 0.0, 0.0, 0.4318], ["N", 0.1667, 0.3333, 0.4318], ["N", 0.3333, 0.6667, 0.4318], ["N", 0.3333, 0.1667, 0.4318], ["N", 0.5, 0.5, 0.4318], ["N", 0.6667, 0.8333, 0.4318], ["N", 0.5, 0.0, 0.4318], ["N", 0.6667, 0.3333, 0.4318], ["N", 0.8333, 0.6667, 0.4318], ["N", 0.8333, 0.1667, 0.4318], ["Ga", 0.0, 0.5, 0.3887], ["Ga", 0.1667, 0.8333, 0.3887], ["Ga", 0.0, 0.0, 0.3887], ["Ga", 0.1667, 0.3333, 0.3887], ["Ga", 0.3333, 0.6667, 0.3887], ["Ga", 0.3333, 0.1667, 0.3887], ["Ga", 0.5, 0.5, 0.3887], ["Ga", 0.6667, 0.8333, 0.3887], ["Ga", 0.5, 0.0, 0.3887], ["Ga", 0.6667, 0.3333, 0.3887], ["Ga", 0.8333, 0.6667, 0.3887], ["Ga", 0.8333, 0.1667, 0.3887], ["N", 0.1667, 0.6667, 0.3747], ["N", 0.3333, 1.0, 0.3747], ["N", 0.1667, 0.1667, 0.3747], ["N", 0.3333, 0.5, 0.3747], ["N", 0.5, 0.8333, 0.3747], ["N", 0.5, 0.3333, 0.3747], ["N", 0.6667, 0.6667, 0.3747], ["N", 0.8333, 1.0, 0.3747], ["N", 0.6667, 0.1667, 0.3747], ["N", 0.8333, 0.5, 0.3747], ["N", 0.0, 0.8333, 0.3747], ["N", 1.0, 0.3333, 0.3747], ["H", 0.3333, 1.0, 0.3522], ["H", 0.1667, 0.1667, 0.3522], ["H", 0.3333, 0.5, 0.3522], ["H", 0.5, 0.8333, 0.3522], ["H", 0.6667, 0.6667, 0.3522], ["H", 0.6667, 0.1667, 0.3522], ["H", 0.8333, 0.5, 0.3522], ["H", 0.0, 0.8333, 0.3522], ["H", 1.0, 0.3333, 0.3522], ["Ga", 0.0031, 0.5004, 1.0], ["Ga", 0.1681, 0.8346, 0.0003], ["Ga", 0.0093, 0.006, 0.0004], ["Ga", 0.1721, 0.332, 0.0012], ["Ga", 0.3374, 0.6703, 0.0006], ["Ga", 0.3354, 0.1699, 0.9971], ["Ga", 0.5073, 0.5056, 0.0002], ["Ga", 0.6727, 0.835, 0.0005], ["Ga", 0.4987, 0.0008, 0.9979], ["Ga", 0.6715, 0.3363, 0.9964], ["Ga", 0.8362, 0.6667, 0.0004], ["Ga", 0.8376, 0.169, 0.0084], ["N", 0.1692, 0.6667, 0.0143], ["N", 0.3364, 0.0051, 0.0133], ["N", 0.173, 0.1684, 0.0151], ["N", 0.3372, 0.5027, 0.0139], ["N", 0.505, 0.8378, 0.0136], ["N", 0.5046, 0.3346, 0.0123], ["N", 0.6719, 0.6699, 0.0152], ["N", 0.839, 0.0022, 0.0145], ["N", 0.6681, 0.1679, 0.0126], ["N", 0.8349, 0.4979, 0.0138], ["N", 0.0023, 0.8361, 0.0142], ["N", 0.0054, 0.3348, 0.0151], ["Ga", 0.1671, 0.6669, 0.0571], ["Ga", 0.3336, 0.0013, 0.0564], ["Ga", 0.1684, 0.1667, 0.0574], ["Ga", 0.3344, 0.5007, 0.0571], ["Ga", 0.5004, 0.834, 0.0568], ["Ga", 0.5004, 0.3331, 0.0559], ["Ga", 0.6673, 0.6665, 0.0575], ["Ga", 0.8341, 0.9981, 0.0582], ["Ga", 0.6642, 0.1669, 0.0573], ["Ga", 0.8329, 0.4993, 0.0567], ["Ga", 0.0003, 0.8334, 0.057], ["Ga", 0.0026, 0.3357, 0.0583], ["N", 0.0, 0.5, 0.0712], ["N", 0.1667, 0.8333, 0.0712], ["N", 0.0, 0.0, 0.0712], ["N", 0.1667, 0.3333, 0.0712], ["N", 0.3333, 0.6667, 0.0712], ["N", 0.3333, 0.1667, 0.0712], ["N", 0.5, 0.5, 0.0712], ["N", 0.6667, 0.8333, 0.0712], ["N", 0.5, 0.0, 0.0712], ["N", 0.6667, 0.3333, 0.0712], ["N", 0.8333, 0.6667, 0.0712], ["N", 0.8333, 0.1667, 0.0712], ["Ga", 0.0, 0.5, 0.1143], ["Ga", 0.1667, 0.8333, 0.1143], ["Ga", 0.0, 0.0, 0.1143], ["Ga", 0.1667, 0.3333, 0.1143], ["Ga", 0.3333, 0.6667, 0.1143], ["Ga", 0.3333, 0.1667, 0.1143], ["Ga", 0.5, 0.5, 0.1143], ["Ga", 0.6667, 0.8333, 0.1143], ["Ga", 0.5, 0.0, 0.1143], ["Ga", 0.6667, 0.3333, 0.1143], ["Ga", 0.8333, 0.6667, 0.1143], ["Ga", 0.8333, 0.1667, 0.1143], ["N", 0.1667, 0.6667, 0.1284], ["N", 0.3333, 1.0, 0.1284], ["N", 0.1667, 0.1667, 0.1284], ["N", 0.3333, 0.5, 0.1284], ["N", 0.5, 0.8333, 0.1284], ["N", 0.5, 0.3333, 0.1284], ["N", 0.6667, 0.6667, 0.1284], ["N", 0.8333, 1.0, 0.1284], ["N", 0.6667, 0.1667, 0.1284], ["N", 0.8333, 0.5, 0.1284], ["N", 0.0, 0.8333, 0.1284], ["N", 1.0, 0.3333, 0.1284], ["Ga", 0.1667, 0.6667, 0.1714], ["Ga", 0.3333, 1.0, 0.1714], ["Ga", 0.1667, 0.1667, 0.1714], ["Ga", 0.3333, 0.5, 0.1714], ["Ga", 0.5, 0.8333, 0.1714], ["Ga", 0.5, 0.3333, 0.1714], ["Ga", 0.6667, 0.6667, 0.1714], ["Ga", 0.8333, 1.0, 0.1714], ["Ga", 0.6667, 0.1667, 0.1714], ["Ga", 0.8333, 0.5, 0.1714], ["Ga", 0.0, 0.8333, 0.1714], ["Ga", 1.0, 0.3333, 0.1714], ["N", 0.0, 0.5, 0.1855], ["N", 0.1667, 0.8333, 0.1855], ["N", 0.0, 0.0, 0.1855], ["N", 0.1667, 0.3333, 0.1855], ["N", 0.3333, 0.6667, 0.1855], ["N", 0.3333, 0.1667, 0.1855], ["N", 0.5, 0.5, 0.1855], ["N", 0.6667, 0.8333, 0.1855], ["N", 0.5, 0.0, 0.1855], ["N", 0.6667, 0.3333, 0.1855], ["N", 0.8333, 0.6667, 0.1855], ["N", 0.8333, 0.1667, 0.1855], ["Ga", 0.0, 0.5, 0.2286], ["Ga", 0.1667, 0.8333, 0.2286], ["Ga", 0.0, 0.0, 0.2286], ["Ga", 0.1667, 0.3333, 0.2286], ["Ga", 0.3333, 0.6667, 0.2286], ["Ga", 0.3333, 0.1667, 0.2286], ["Ga", 0.5, 0.5, 0.2286], ["Ga", 0.6667, 0.8333, 0.2286], ["Ga", 0.5, 0.0, 0.2286], ["Ga", 0.6667, 0.3333, 0.2286], ["Ga", 0.8333, 0.6667, 0.2286], ["Ga", 0.8333, 0.1667, 0.2286], ["N", 0.1667, 0.6667, 0.2426], ["N", 0.3333, 1.0, 0.2426], ["N", 0.1667, 0.1667, 0.2426], ["N", 0.3333, 0.5, 0.2426], ["N", 0.5, 0.8333, 0.2426], ["N", 0.5, 0.3333, 0.2426], ["N", 0.6667, 0.6667, 0.2426], ["N", 0.8333, 1.0, 0.2426], ["N", 0.6667, 0.1667, 0.2426], ["N", 0.8333, 0.5, 0.2426], ["N", 0.0, 0.8333, 0.2426], ["N", 1.0, 0.3333, 0.2426], ["H", 0.3333, 1.0, 0.2651], ["H", 0.1667, 0.1667, 0.2651], ["H", 0.3333, 0.5, 0.2651], ["H", 0.5, 0.8333, 0.2651], ["H", 0.6667, 0.6667, 0.2651], ["H", 0.6667, 0.1667, 0.2651], ["H", 0.8333, 0.5, 0.2651], ["H", 0.0, 0.8333, 0.2651], ["H", 1.0, 0.3333, 0.2651], ["O", 0.1268, 0.4183, 0.8478], ["Ho", 0.8406, 0.0116, 0.6912], ["Ho", 0.932, 0.26, 0.8681], ["Ho", 0.1701, 0.8905, 0.8029], ["Ho", 0.6454, 0.6272, 0.6906], ["O", 0.1596, 0.8513, 0.6581], ["O", 0.9449, 0.7289, 0.9027], ["O", 0.0285, 0.0182, 0.9012], ["O", 0.7748, 0.8266, 0.8498], ["O", 0.7461, 0.5354, 0.7245], ["O", 0.3405, 0.8132, 0.7156], ["Ho", 0.1097, 0.0905, 0.7492], ["O", 0.4963, 0.1724, 0.7101], ["O", 0.3708, 0.4277, 0.826], ["Ho", 0.8662, 0.7274, 0.7557], ["Hf", 0.02, 0.9996, 0.858], ["Hf", 0.7941, 0.6666, 0.8709], ["O", 0.3112, 0.4912, 0.7004], ["O", 0.743, 0.0731, 0.78], ["Ho", 0.1219, 0.7335, 0.8709], ["O", 0.01, 0.822, 0.8447], ["O", 0.6939, 0.8356, 0.9603], ["O", 0.0015, 0.4748, 0.9603], ["O", 0.3516, 0.681, 0.9588], ["O", 0.4362, 0.673, 0.802], ["Hf", 0.3385, 0.3262, 0.6792], ["O", 0.9815, 0.9301, 0.7838], ["O", 0.1702, 0.6566, 0.9109], ["O", 0.6867, 0.7435, 0.9031], ["O", 0.8099, 0.1573, 0.6601], ["O", 0.317, 0.9223, 0.8461], ["Ho", 0.8106, 0.9524, 0.8036], ["O", 0.2762, 0.0741, 0.7768], ["Ho", 0.1434, 0.6403, 0.7404], ["O", 0.0522, 0.7139, 0.7738], ["O", 0.6697, 0.2829, 0.7724], ["O", 0.1307, 0.9654, 0.7136], ["O", 0.5464, 0.1987, 0.8953], ["O", 0.6451, 0.8153, 0.6608], ["O", 0.3234, 0.2417, 0.8973], ["Hf", 0.5264, 0.6936, 0.9353], ["O", 0.6741, 0.3293, 0.9551], ["Ho", 0.3141, 0.9895, 0.6927], ["Hf", 0.6906, 0.3591, 0.8656], ["Hf", 0.6029, 0.344, 0.7376], ["O", 0.8376, 0.8196, 0.7097], ["O", 0.2408, 0.2478, 0.7176], ["O", 0.9489, 0.1069, 0.8381], ["Ho", 0.8674, 0.2542, 0.7507], ["O", 0.5063, 0.218, 0.8386], ["O", 0.7818, 0.5886, 0.7931], ["Ho", 0.1733, 0.4832, 0.9339], ["Ho", 0.6083, 0.1222, 0.8064], ["O", 0.4372, 0.6989, 0.8621], ["O", 0.6922, 0.4911, 0.9014], ["Hf", 0.9958, 0.8298, 0.6837], ["O", 0.1707, 0.3269, 0.6559], ["O", 0.1793, 0.8299, 0.9608], ["O", 0.3307, 0.1628, 0.6584], ["O", 0.1743, 0.6718, 0.8242], ["Hf", 0.1639, 0.4869, 0.6758], ["Ho", 0.2078, 0.4708, 0.8021], ["Hf", 0.6304, 0.8654, 0.875], ["Ho", 0.9248, 0.5269, 0.8085], ["O", 0.64, 0.5071, 0.848], ["O", 0.0131, 0.5018, 0.6535], ["O", 0.165, 0.3172, 0.9611], ["O", 0.8333, 0.655, 0.6602], ["O", 0.0118, 0.4349, 0.7778], ["O", 0.8934, 0.5527, 0.8581], ["O", 0.108, 0.3019, 0.9036], ["Ho", 0.8732, 0.4933, 0.6882], ["O", 0.6845, 0.3322, 0.6584], ["O", 0.6381, 0.9956, 0.7062], ["O", 0.7593, 0.3009, 0.7155], ["O", 0.4234, 0.9091, 0.7897], ["O", 0.509, 0.8524, 0.9129], ["O", 0.2161, 0.1061, 0.8429], ["Ho", 0.3069, 0.436, 0.8705], ["O", 0.8492, 0.6657, 0.9605], ["O", 0.4937, 0.4883, 0.656], ["O", 0.8244, 0.3356, 0.8995], ["O", 0.9411, 0.1258, 0.7307], ["Hf", 0.3174, 0.8411, 0.9333], ["O", 0.493, 0.4213, 0.7115], ["Ho", 0.5083, 0.3623, 0.9304], ["O", 0.3231, 0.6699, 0.6576], ["Hf", 0.4824, 0.81, 0.6868], ["O", 0.6057, 0.9487, 0.8365], ["O", 0.683, 0.7679, 0.7755], ["O", 0.4954, 0.4155, 0.7687], ["Hf", 0.393, 0.7929, 0.8277], ["O", 0.0438, 0.4579, 0.7108], ["Hf", 0.1613, 0.1781, 0.9304], ["Ho", 0.5881, 0.5835, 0.8061], ["O", 0.2127, 0.3024, 0.7744], ["O", 0.3283, 0.1948, 0.9565], ["O", 0.0229, 0.0268, 0.9598], ["Hf", 0.6471, 0.1622, 0.6829], ["O", 0.5398, 0.717, 0.7167], ["O", 0.485, 0.9882, 0.6601], ["O", 0.7862, 0.2943, 0.836], ["O", 0.3012, 0.5791, 0.7557], ["Hf", 0.3617, 0.0982, 0.8717], ["Ho", 0.6612, 0.1334, 0.9235], ["Ho", 0.8805, 0.8435, 0.9343], ["O", 0.5285, 0.5328, 0.9602], ["Hf", 0.345, 0.4294, 0.7409], ["O", 0.7594, 0.0572, 0.8921], ["Ho", 0.5062, 0.7974, 0.7594], ["Ho", 0.361, 0.2512, 0.8042], ["O", 0.9761, 0.9787, 0.6589], ["Ho", 0.8799, 0.5287, 0.9298], ["O", 0.2772, 0.9404, 0.9014], ["O", 0.4915, 0.0025, 0.9573], ["O", 0.0131, 0.6896, 0.7103], ["O", 0.3847, 0.5209, 0.9142]]}, "structure_after_r2scan": {"lattice_angstrom": [[9.567, 5.524, 0.0], [-9.567, 5.524, 0.0], [0.0, 0.0, 45.452]], "sites_fractional": [["Ga", 0.9975, 0.4994, 0.6141], ["Ga", 0.1632, 0.8332, 0.6183], ["Ga", 0.9944, 0.9965, 0.6188], ["Ga", 0.1626, 0.3282, 0.6149], ["Ga", 0.3305, 0.6674, 0.6163], ["Ga", 0.3309, 0.1626, 0.6179], ["Ga", 0.4977, 0.4984, 0.6163], ["Ga", 0.6633, 0.8305, 0.6199], ["Ga", 0.4947, 0.9971, 0.618], ["Ga", 0.6654, 0.3335, 0.6181], ["Ga", 0.8306, 0.6635, 0.6189], ["Ga", 0.8283, 0.1646, 0.6193], ["N", 0.1657, 0.6693, 0.6025], ["N", 0.3308, 0.9977, 0.6035], ["N", 0.163, 0.1611, 0.6035], ["N", 0.3301, 0.4994, 0.6028], ["N", 0.4992, 0.8331, 0.604], ["N", 0.4976, 0.3303, 0.6034], ["N", 0.666, 0.6667, 0.6041], ["N", 0.8282, 0.998, 0.6045], ["N", 0.6622, 0.1641, 0.604], ["N", 0.8295, 0.4993, 0.6029], ["N", 0.9954, 0.8306, 0.6039], ["N", 0.9949, 0.3281, 0.6029], ["Ga", 0.1671, 0.6681, 0.5599], ["Ga", 0.3331, 0.9996, 0.5605], ["Ga", 0.1661, 0.1649, 0.5604], ["Ga", 0.3333, 0.5004, 0.5599], ["Ga", 0.5008, 0.8339, 0.5607], ["Ga", 0.4999, 0.3325, 0.5605], ["Ga", 0.6675, 0.6675, 0.5609], ["Ga", 0.8325, 0.9997, 0.5612], ["Ga", 0.6662, 0.1663, 0.5609], ["Ga", 0.832, 0.5003, 0.5601], ["Ga", 0.9992, 0.8328, 0.5609], ["Ga", 0.9986, 0.3316, 0.56], ["N", 0.0, 0.5, 0.5461], ["N", 0.1667, 0.8333, 0.5461], ["N", 0.0, 0.0, 0.5461], ["N", 0.1667, 0.3333, 0.5461], ["N", 0.3333, 0.6667, 0.5461], ["N", 0.3333, 0.1667, 0.5461], ["N", 0.5, 0.5, 0.5461], ["N", 0.6667, 0.8333, 0.5461], ["N", 0.5, 0.0, 0.5461], ["N", 0.6667, 0.3333, 0.5461], ["N", 0.8333, 0.6667, 0.5461], ["N", 0.8333, 0.1667, 0.5461], ["Ga", 0.0, 0.5, 0.503], ["Ga", 0.1667, 0.8333, 0.503], ["Ga", 0.0, 0.0, 0.503], ["Ga", 0.1667, 0.3333, 0.503], ["Ga", 0.3333, 0.6667, 0.503], ["Ga", 0.3333, 0.1667, 0.503], ["Ga", 0.5, 0.5, 0.503], ["Ga", 0.6667, 0.8333, 0.503], ["Ga", 0.5, 0.0, 0.503], ["Ga", 0.6667, 0.3333, 0.503], ["Ga", 0.8333, 0.6667, 0.503], ["Ga", 0.8333, 0.1667, 0.503], ["N", 0.1667, 0.6667, 0.4889], ["N", 0.3333, 1.0, 0.4889], ["N", 0.1667, 0.1667, 0.4889], ["N", 0.3333, 0.5, 0.4889], ["N", 0.5, 0.8333, 0.4889], ["N", 0.5, 0.3333, 0.4889], ["N", 0.6667, 0.6667, 0.4889], ["N", 0.8333, 1.0, 0.4889], ["N", 0.6667, 0.1667, 0.4889], ["N", 0.8333, 0.5, 0.4889], ["N", 0.0, 0.8333, 0.4889], ["N", 1.0, 0.3333, 0.4889], ["Ga", 0.1667, 0.6667, 0.4459], ["Ga", 0.3333, 1.0, 0.4459], ["Ga", 0.1667, 0.1667, 0.4459], ["Ga", 0.3333, 0.5, 0.4459], ["Ga", 0.5, 0.8333, 0.4459], ["Ga", 0.5, 0.3333, 0.4459], ["Ga", 0.6667, 0.6667, 0.4459], ["Ga", 0.8333, 1.0, 0.4459], ["Ga", 0.6667, 0.1667, 0.4459], ["Ga", 0.8333, 0.5, 0.4459], ["Ga", 0.0, 0.8333, 0.4459], ["Ga", 1.0, 0.3333, 0.4459], ["N", 0.0, 0.5, 0.4318], ["N", 0.1667, 0.8333, 0.4318], ["N", 0.0, 0.0, 0.4318], ["N", 0.1667, 0.3333, 0.4318], ["N", 0.3333, 0.6667, 0.4318], ["N", 0.3333, 0.1667, 0.4318], ["N", 0.5, 0.5, 0.4318], ["N", 0.6667, 0.8333, 0.4318], ["N", 0.5, 0.0, 0.4318], ["N", 0.6667, 0.3333, 0.4318], ["N", 0.8333, 0.6667, 0.4318], ["N", 0.8333, 0.1667, 0.4318], ["Ga", 0.0, 0.5, 0.3887], ["Ga", 0.1667, 0.8333, 0.3887], ["Ga", 0.0, 0.0, 0.3887], ["Ga", 0.1667, 0.3333, 0.3887], ["Ga", 0.3333, 0.6667, 0.3887], ["Ga", 0.3333, 0.1667, 0.3887], ["Ga", 0.5, 0.5, 0.3887], ["Ga", 0.6667, 0.8333, 0.3887], ["Ga", 0.5, 0.0, 0.3887], ["Ga", 0.6667, 0.3333, 0.3887], ["Ga", 0.8333, 0.6667, 0.3887], ["Ga", 0.8333, 0.1667, 0.3887], ["N", 0.1667, 0.6667, 0.3747], ["N", 0.3333, 1.0, 0.3747], ["N", 0.1667, 0.1667, 0.3747], ["N", 0.3333, 0.5, 0.3747], ["N", 0.5, 0.8333, 0.3747], ["N", 0.5, 0.3333, 0.3747], ["N", 0.6667, 0.6667, 0.3747], ["N", 0.8333, 1.0, 0.3747], ["N", 0.6667, 0.1667, 0.3747], ["N", 0.8333, 0.5, 0.3747], ["N", 0.0, 0.8333, 0.3747], ["N", 1.0, 0.3333, 0.3747], ["H", 0.3333, 1.0, 0.3522], ["H", 0.1667, 0.1667, 0.3522], ["H", 0.3333, 0.5, 0.3522], ["H", 0.5, 0.8333, 0.3522], ["H", 0.6667, 0.6667, 0.3522], ["H", 0.6667, 0.1667, 0.3522], ["H", 0.8333, 0.5, 0.3522], ["H", 0.0, 0.8333, 0.3522], ["H", 1.0, 0.3333, 0.3522], ["Ga", 0.0018, 0.5007, 0.9993], ["Ga", 0.1682, 0.8349, 0.9998], ["Ga", 0.0089, 0.0062, 0.9999], ["Ga", 0.1705, 0.3319, 0.0007], ["Ga", 0.3363, 0.6698, 0.0001], ["Ga", 0.3344, 0.1711, 0.9966], ["Ga", 0.5072, 0.5058, 0.0], ["Ga", 0.672, 0.8348, 0.0002], ["Ga", 0.4978, 0.001, 0.997], ["Ga", 0.67, 0.337, 0.9958], ["Ga", 0.8359, 0.6676, 0.0001], ["Ga", 0.8373, 0.1694, 0.0078], ["N", 0.1685, 0.6665, 0.0141], ["N", 0.3364, 0.006, 0.0129], ["N", 0.1722, 0.1689, 0.0149], ["N", 0.3366, 0.5024, 0.0136], ["N", 0.5042, 0.838, 0.0131], ["N", 0.5041, 0.335, 0.0123], ["N", 0.6719, 0.6704, 0.0152], ["N", 0.8386, 0.0024, 0.0143], ["N", 0.6676, 0.1685, 0.0122], ["N", 0.8341, 0.4982, 0.0134], ["N", 0.0027, 0.8367, 0.014], ["N", 0.0047, 0.3357, 0.0149], ["Ga", 0.167, 0.6669, 0.0568], ["Ga", 0.3336, 0.0015, 0.056], ["Ga", 0.1682, 0.1667, 0.0571], ["Ga", 0.3343, 0.5008, 0.0568], ["Ga", 0.5004, 0.8343, 0.0564], ["Ga", 0.5002, 0.333, 0.0557], ["Ga", 0.6674, 0.6666, 0.0573], ["Ga", 0.8341, 0.9982, 0.0578], ["Ga", 0.664, 0.1671, 0.0568], ["Ga", 0.8328, 0.4994, 0.0563], ["Ga", 0.0004, 0.8334, 0.0568], ["Ga", 0.0027, 0.3359, 0.058], ["N", 0.0, 0.5, 0.0712], ["N", 0.1667, 0.8333, 0.0712], ["N", 0.0, 0.0, 0.0712], ["N", 0.1667, 0.3333, 0.0712], ["N", 0.3333, 0.6667, 0.0712], ["N", 0.3333, 0.1667, 0.0712], ["N", 0.5, 0.5, 0.0712], ["N", 0.6667, 0.8333, 0.0712], ["N", 0.5, 0.0, 0.0712], ["N", 0.6667, 0.3333, 0.0712], ["N", 0.8333, 0.6667, 0.0712], ["N", 0.8333, 0.1667, 0.0712], ["Ga", 0.0, 0.5, 0.1143], ["Ga", 0.1667, 0.8333, 0.1143], ["Ga", 0.0, 0.0, 0.1143], ["Ga", 0.1667, 0.3333, 0.1143], ["Ga", 0.3333, 0.6667, 0.1143], ["Ga", 0.3333, 0.1667, 0.1143], ["Ga", 0.5, 0.5, 0.1143], ["Ga", 0.6667, 0.8333, 0.1143], ["Ga", 0.5, 0.0, 0.1143], ["Ga", 0.6667, 0.3333, 0.1143], ["Ga", 0.8333, 0.6667, 0.1143], ["Ga", 0.8333, 0.1667, 0.1143], ["N", 0.1667, 0.6667, 0.1284], ["N", 0.3333, 1.0, 0.1284], ["N", 0.1667, 0.1667, 0.1284], ["N", 0.3333, 0.5, 0.1284], ["N", 0.5, 0.8333, 0.1284], ["N", 0.5, 0.3333, 0.1284], ["N", 0.6667, 0.6667, 0.1284], ["N", 0.8333, 1.0, 0.1284], ["N", 0.6667, 0.1667, 0.1284], ["N", 0.8333, 0.5, 0.1284], ["N", 0.0, 0.8333, 0.1284], ["N", 1.0, 0.3333, 0.1284], ["Ga", 0.1667, 0.6667, 0.1714], ["Ga", 0.3333, 1.0, 0.1714], ["Ga", 0.1667, 0.1667, 0.1714], ["Ga", 0.3333, 0.5, 0.1714], ["Ga", 0.5, 0.8333, 0.1714], ["Ga", 0.5, 0.3333, 0.1714], ["Ga", 0.6667, 0.6667, 0.1714], ["Ga", 0.8333, 1.0, 0.1714], ["Ga", 0.6667, 0.1667, 0.1714], ["Ga", 0.8333, 0.5, 0.1714], ["Ga", 0.0, 0.8333, 0.1714], ["Ga", 1.0, 0.3333, 0.1714], ["N", 0.0, 0.5, 0.1855], ["N", 0.1667, 0.8333, 0.1855], ["N", 0.0, 0.0, 0.1855], ["N", 0.1667, 0.3333, 0.1855], ["N", 0.3333, 0.6667, 0.1855], ["N", 0.3333, 0.1667, 0.1855], ["N", 0.5, 0.5, 0.1855], ["N", 0.6667, 0.8333, 0.1855], ["N", 0.5, 0.0, 0.1855], ["N", 0.6667, 0.3333, 0.1855], ["N", 0.8333, 0.6667, 0.1855], ["N", 0.8333, 0.1667, 0.1855], ["Ga", 0.0, 0.5, 0.2286], ["Ga", 0.1667, 0.8333, 0.2286], ["Ga", 0.0, 0.0, 0.2286], ["Ga", 0.1667, 0.3333, 0.2286], ["Ga", 0.3333, 0.6667, 0.2286], ["Ga", 0.3333, 0.1667, 0.2286], ["Ga", 0.5, 0.5, 0.2286], ["Ga", 0.6667, 0.8333, 0.2286], ["Ga", 0.5, 0.0, 0.2286], ["Ga", 0.6667, 0.3333, 0.2286], ["Ga", 0.8333, 0.6667, 0.2286], ["Ga", 0.8333, 0.1667, 0.2286], ["N", 0.1667, 0.6667, 0.2426], ["N", 0.3333, 1.0, 0.2426], ["N", 0.1667, 0.1667, 0.2426], ["N", 0.3333, 0.5, 0.2426], ["N", 0.5, 0.8333, 0.2426], ["N", 0.5, 0.3333, 0.2426], ["N", 0.6667, 0.6667, 0.2426], ["N", 0.8333, 1.0, 0.2426], ["N", 0.6667, 0.1667, 0.2426], ["N", 0.8333, 0.5, 0.2426], ["N", 0.0, 0.8333, 0.2426], ["N", 1.0, 0.3333, 0.2426], ["H", 0.3333, 1.0, 0.2651], ["H", 0.1667, 0.1667, 0.2651], ["H", 0.3333, 0.5, 0.2651], ["H", 0.5, 0.8333, 0.2651], ["H", 0.6667, 0.6667, 0.2651], ["H", 0.6667, 0.1667, 0.2651], ["H", 0.8333, 0.5, 0.2651], ["H", 0.0, 0.8333, 0.2651], ["H", 1.0, 0.3333, 0.2651], ["O", 0.1193, 0.4254, 0.8471], ["Ho", 0.835, 0.0093, 0.6917], ["Ho", 0.928, 0.2651, 0.8677], ["Ho", 0.1533, 0.8893, 0.8036], ["Ho", 0.6433, 0.6279, 0.6912], ["O", 0.1575, 0.8536, 0.6584], ["O", 0.9406, 0.7265, 0.9026], ["O", 0.0191, 0.0188, 0.9013], ["O", 0.7708, 0.8326, 0.85], ["O", 0.7431, 0.5362, 0.7243], ["O", 0.3347, 0.8121, 0.7153], ["Ho", 0.1038, 0.0916, 0.749], ["O", 0.4942, 0.1732, 0.7103], ["O", 0.3623, 0.4288, 0.8261], ["Ho", 0.8591, 0.7265, 0.7558], ["Hf", 0.0106, 0.0016, 0.8583], ["Hf", 0.79, 0.6696, 0.8704], ["O", 0.3106, 0.4927, 0.7007], ["O", 0.7454, 0.0782, 0.781], ["Ho", 0.1151, 0.7324, 0.8705], ["O", 0.0015, 0.8235, 0.8452], ["O", 0.6924, 0.8334, 0.9601], ["O", 0.9979, 0.4759, 0.9596], ["O", 0.3484, 0.6764, 0.9584], ["O", 0.4292, 0.6727, 0.8022], ["Hf", 0.3372, 0.3274, 0.6796], ["O", 0.9732, 0.9292, 0.7837], ["O", 0.1713, 0.6562, 0.9095], ["O", 0.685, 0.7464, 0.903], ["O", 0.8054, 0.1528, 0.66], ["O", 0.3056, 0.9223, 0.8449], ["Ho", 0.8048, 0.9511, 0.8038], ["O", 0.2637, 0.0713, 0.7774], ["Ho", 0.1391, 0.6439, 0.741], ["O", 0.0428, 0.7148, 0.7739], ["O", 0.6716, 0.2823, 0.7717], ["O", 0.1299, 0.9716, 0.7131], ["O", 0.5416, 0.2004, 0.8943], ["O", 0.642, 0.8142, 0.661], ["O", 0.3156, 0.2366, 0.8973], ["Hf", 0.5245, 0.6908, 0.9351], ["O", 0.6708, 0.3324, 0.9543], ["Ho", 0.3121, 0.9898, 0.6929], ["Hf", 0.6854, 0.3621, 0.8646], ["Hf", 0.6013, 0.3446, 0.7378], ["O", 0.8341, 0.8201, 0.7102], ["O", 0.2392, 0.2491, 0.7181], ["O", 0.9419, 0.1102, 0.8382], ["Ho", 0.8642, 0.2556, 0.7511], ["O", 0.4994, 0.2197, 0.8376], ["O", 0.7731, 0.583, 0.7921], ["Ho", 0.1693, 0.4841, 0.9337], ["Ho", 0.6068, 0.1245, 0.8061], ["O", 0.4284, 0.6985, 0.8618], ["O", 0.6867, 0.4919, 0.9008], ["Hf", 0.9937, 0.8324, 0.6842], ["O", 0.1715, 0.3314, 0.6562], ["O", 0.1826, 0.8289, 0.9606], ["O", 0.3297, 0.164, 0.6587], ["O", 0.1667, 0.675, 0.823], ["Hf", 0.1645, 0.4914, 0.6764], ["Ho", 0.2044, 0.4748, 0.8016], ["Hf", 0.6253, 0.8693, 0.8752], ["Ho", 0.9219, 0.5284, 0.8079], ["O", 0.636, 0.5119, 0.8474], ["O", 0.0113, 0.5013, 0.6538], ["O", 0.1565, 0.3165, 0.9607], ["O", 0.8315, 0.6551, 0.6606], ["O", 0.0098, 0.439, 0.777], ["O", 0.8878, 0.5544, 0.857], ["O", 0.1049, 0.3077, 0.9028], ["Ho", 0.8733, 0.4964, 0.6887], ["O", 0.6857, 0.3337, 0.6584], ["O", 0.6355, 0.9963, 0.7062], ["O", 0.7593, 0.3032, 0.7152], ["O", 0.4272, 0.9123, 0.7891], ["O", 0.5013, 0.8447, 0.9127], ["O", 0.2063, 0.1045, 0.8427], ["Ho", 0.303, 0.4548, 0.8695], ["O", 0.8487, 0.6675, 0.9603], ["O", 0.4931, 0.4889, 0.6564], ["O", 0.8209, 0.3408, 0.8989], ["O", 0.9376, 0.1278, 0.7304], ["Hf", 0.3171, 0.8403, 0.932], ["O", 0.4909, 0.4233, 0.7121], ["Ho", 0.4993, 0.3655, 0.9289], ["O", 0.3226, 0.6718, 0.6576], ["Hf", 0.4809, 0.8116, 0.6873], ["O", 0.5971, 0.9515, 0.8372], ["O", 0.6766, 0.766, 0.7761], ["O", 0.4886, 0.4103, 0.7696], ["Hf", 0.3872, 0.7973, 0.827], ["O", 0.0436, 0.4652, 0.7111], ["Hf", 0.1562, 0.18, 0.9296], ["Ho", 0.5805, 0.5787, 0.8056], ["O", 0.2062, 0.3027, 0.7747], ["O", 0.3255, 0.1996, 0.9564], ["O", 0.0203, 0.0251, 0.9595], ["Hf", 0.6464, 0.1641, 0.6831], ["O", 0.5385, 0.7185, 0.7169], ["O", 0.4824, 0.99, 0.6602], ["O", 0.7812, 0.2953, 0.8358], ["O", 0.2982, 0.581, 0.7555], ["Hf", 0.3552, 0.0986, 0.871], ["Ho", 0.6599, 0.1468, 0.9231], ["Ho", 0.8774, 0.8426, 0.9341], ["O", 0.5294, 0.5327, 0.9603], ["Hf", 0.3415, 0.429, 0.7413], ["O", 0.7503, 0.062, 0.8919], ["Ho", 0.4999, 0.7933, 0.7599], ["Ho", 0.3474, 0.248, 0.8049], ["O", 0.9696, 0.9779, 0.659], ["Ho", 0.8715, 0.5273, 0.9295], ["O", 0.274, 0.9383, 0.9003], ["O", 0.4927, 0.004, 0.9564], ["O", 0.0103, 0.6929, 0.711], ["O", 0.386, 0.5132, 0.9145]]}, "definitions": "The barrier for holes is the channel's valence edge less the insulator's, and that for electrons is the insulator's conduction edge less the channel's. By our own rule, the glass's valence edge passes over one filled level for every 20 anions, which in oxides usually puts it 0.2 to 0.7 eV under the highest, and with nitrogen can put it further. Its conduction edge passes over up to as many empty levels that are spread over fewer than ten atoms.", "run_times": ["r²SCAN and HSE06 on the channel's crystal in our DFT code (4 atoms): 11 s on 16 vCPUs (Intel Xeon).", "melt, quench and vibrations of the glass with PET-MAD, 6 runs (100 atoms): 1,640 to 2,567 s each on 4 vCPUs (AMD EPYC).", "r²SCAN relaxation of the glass in our DFT code, 6 runs (100 atoms): 196 to 1,130 s each on 16 vCPUs (Intel Xeon).", "levels of the glass in our DFT code, once with HSE06 and twice with dielectric-dependent PBE0, 6 runs (100 atoms): 489 to 712 s each on 16 vCPUs (AMD EPYC, Intel Xeon).", "melt and quench of the insulator on the channel with PET-MAD, 10 runs (285 atoms): 786 to 1,831 s each on 16 vCPUs (AMD EPYC, Intel Xeon).", "r²SCAN relaxation of the stack in our DFT code, 10 runs (375 atoms): 547 to 1,899 s each on 16 vCPUs (AMD EPYC, Intel Xeon)."]}